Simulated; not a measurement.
{"formula": "CuNb4S8", "space_group": "P6_3/mmc", "property": "band gap", "method": {"name": "HSE06, without phonons or spin–orbit coupling", "program": "dft", "known_error": "In our tests HSE06 closed several narrow gaps, of up to 0.3 eV, and an optical one of 0.75 eV. A zero can also be false where the real crystal has a lower symmetry."}, "notes": ["The calculation keeps the crystal's symmetry, so it could miss a gap that needs orbitals or charges to order, or atoms to pair."], "caution": "The crystal's structure or ground state is in some doubt; see the notes after the results.", "values": {"band_gap_eV": 0.0}, "structure": {"cell": {"a": 6.711, "c": 12.16}, "sites": [["Cu", "2a", 0, 0, 0], ["Nb", "2b", 0, 0, 0.25], ["Nb", "6h", 0.4929, 0.9858, 0.25], ["S", "4f", "1/3", "2/3", 0.1179], ["S", "12k", 0.1684, 0.3368, 0.6236]], "relaxed_in": "r²SCAN", "starting_structure": "a guess, made by putting other elements into another crystal's structure, and relaxing or resizing it with learned potentials"}, "ground_state": {"method": "r²SCAN", "program": "dft", "energy_above_hull_meV_per_atom": 12, "band_gap_eV": 0.0, "magnetic_order": "none", "kind_of_order_is_decided_in_this_method": false}, "notes_on_the_results": {"notes": ["The remaining notes are on the crystal's structure and ground state.", "The crystal lies 12 meV per atom above another structure of this formula, one from our own calculations in space group P1.", "The magnetic order is undecided, since the lowest states are too close to rank with confidence."]}, "run_times": {"this_property": ["HSE06 single point with band energies (26 atoms, 48 k-points, bands at 8 k-points): 99 s on 16 vCPUs (Intel Xeon).", "HSE06 single point (26 atoms, 48 k-points): 80 s on 16 vCPUs (Intel Xeon).", "Together these used 48 vCPU-minutes."]}}